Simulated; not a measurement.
{"material": "amorphous Y₂O₃ on GaAs", "family": "amorphous insulators on silicon, germanium and other cubic channels", "design": {"channel": "GaAs", "host": "Y", "guest": null, "share": 0.2, "nitrogen": 0}, "what": "band alignment of amorphous Y₂O₃ and GaAs(001), as the mean of 10 stacks", "method": "A stack is periodic, with two abrupt interfaces on GaAs(001), and has no native oxide, interlayer, hydrogen or fixed charge. Both of the channel's faces end in Ga. The insulator has just enough extra anions to take the electrons of the faces' cut bonds. The insulator was melted and quenched between the faces by the learned potential PET-MAD, with every mass set to 25 u, under restraints that keep the channel whole, its back bonds free of anions, the anions apart and the film unpolarised. Then r²SCAN relaxed it for up to about eight steps at one k-point, with the channel's inner planes held, and lined up the two sides by the potentials at their atoms. The insulator's edges are medians over 6 cells of the glass alone, which PET-MAD quenched and r²SCAN relaxed. They are from PBE0 with 1/ε∞ of exact exchange, in one snapshot of PET-MAD's zero-point and 300 K vibrations. The channel's edges are HSE06's at r²SCAN's lattice, with the valence edge raised as spin–orbit coupling raises r²SCAN's. The code is our DFT code, but for the channel's lattice and spin–orbit shift and the glass's ε∞, which are VASP's. The optical permittivity is from r²SCAN in VASP.", "check_against_measurements": {"summary": "This method failed its check, against internal photoemission from one group on 12 channels and photoemission from seven groups on silicon. Between channels, a change in the insulator's conduction edge over the channel's valence edge was 0.68 eV off (root mean square), where 0.5 was allowed and predicting no change gives 0.70. A change of insulator was 0.69 eV off for electrons, against 0.64, and 0.87 for holes, against 0.92. Without silica, both were about twice as far off as predicting no change. Against internal photoemission, the conduction edges of insulators other than silica lay 0.5 eV too low on silicon, on average, and 0.5 eV too high on germanium. Barriers for holes were 0.7 eV too high on average, and Al₂O₃'s and HfO₂'s on silicon 0.9 to 2.3 eV too high. Nine of the alloy channels weren't compared, SiGe among them. The channel's gap, which the barrier for electrons subtracts, is unchecked, as are the density, the permittivity and the bonds.", "properties": {}}, "caveats": ["The potential feels no long-range field, and it sets where the ions near the interface end up, and so the interface's dipole. Melting eight pairs again in r²SCAN moved their mean barriers by up to 0.7 eV, and the standard errors leave that out.", "A stack has a gap if r²SCAN gives it over 0.3 eV at its one k-point. The others are averaged in, and the mean is unsound if they are the majority.", "By our own rule, a cell is partly crystallised if its cations' strongest Bragg peak is over half a perfect crystal's. Glassy ones have 0.15 to 0.4 of it, and some lie between.", "The hybrid's gaps of these glasses can miss those of real films by about 2 eV either way. Silica's is 9.9 eV against a measured 8.9 (Afanas'ev and Stesmans, 2000)."], "percent_of_stacks_with_a_gap": 100.0, "channel_gap_ev": 1.231, "values": {"electron_barrier_ev": 1.771, "hole_barrier_ev": 2.461, "insulator_gap_ev": 5.464, "density_g_cm3": 4.997, "optical_permittivity": 3.81}, "standard_errors_of_sampling": {"electron_barrier_ev": 0.08, "hole_barrier_ev": 0.059, "insulator_gap_ev": 0.091, "density_g_cm3": 0.03, "optical_permittivity": 0.018}, "standard_deviation_between_stacks_ev": 0.156, "with_the_glass_edges_from": {"r2scan": {"electron_barrier_ev": 1.107, "hole_barrier_ev": 1.421}, "hse06": {"electron_barrier_ev": 1.378, "hole_barrier_ev": 2.145}, "dielectric_dependent_pbe0_at_rest": {"electron_barrier_ev": 1.756, "hole_barrier_ev": 2.621}}, "partly_crystallised_but_counted_with_the_rest": {"stacks": "1 of 10", "cells_of_the_glass": "3 of 6"}, "definitions": "The barrier for holes is the channel's valence edge less the insulator's, and that for electrons is the insulator's conduction edge less the channel's. By our own rule, the glass's valence edge passes over one filled level for every 20 anions, which in oxides usually puts it 0.2 to 0.7 eV under the highest, and with nitrogen can put it further. Its conduction edge passes over up to as many empty levels that are spread over fewer than ten atoms.", "run_times": ["r²SCAN and HSE06 on the channel's crystal in our DFT code (8 atoms): 46 s on 16 vCPUs (Intel Xeon).", "melt, quench and vibrations of the glass with PET-MAD, 6 runs (100 atoms): 794 to 1,457 s each on 4 vCPUs (AMD EPYC, Intel Xeon).", "r²SCAN relaxation of the glass in our DFT code, 6 runs (100 atoms): 71 to 793 s each on 16 vCPUs (AMD EPYC, Intel Xeon).", "levels of the glass in our DFT code, once with HSE06 and twice with dielectric-dependent PBE0, 6 runs (100 atoms): 268 to 374 s each on 16 vCPUs (AMD EPYC, Intel Xeon).", "melt and quench of the insulator on the channel with PET-MAD, 10 runs (225 atoms): 524 to 1,222 s each on 16 vCPUs (AMD EPYC, Intel Xeon).", "r²SCAN relaxation of the stack in our DFT code, 10 runs (225 atoms): 212 to 757 s each on 16 vCPUs (AMD EPYC, Intel Xeon)."]}